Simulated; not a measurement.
{"formula": "La2Pt15Au2", "space_group": "R-3m", "property": "Mössbauer parameters", "of": {"nucleus": "197Au"}, "method": {"name": "r²SCAN", "program": "dft", "known_error": "Those of linear gold(I) were 11 to 38% too small, and those of square-planar gold(III) up to 1.9 mm/s off, most of all where the measured one is near zero."}, "notes": ["Spin–orbit coupling is left out, which can move the gradients at and beside Pt and Au. In our tests it moved some heavy elements' by next to nothing, and Bi's in Bi₂Se₃ by over half."], "values": {"sites": {"Au": {"isomer_shift_mm_per_s": null, "quadrupole_splitting_mm_per_s": 1.6, "Vzz_1e21_V_per_m2": 15.1, "asymmetry": 0, "Vzz_axis": "along c (towards a neighbouring Au)"}}}, "structure": {"cell": {"a": 9.354, "c": 13.302}, "sites": [["La", "6c", 0, 0, 0.3431], ["Pt", "9d", 0.5, 0, 0.5], ["Pt", "18f", 0.3129, 0, 0], ["Pt", "18h", 0.1643, 0.8357, 0.4915], ["Au", "6c", 0, 0, 0.1035]], "relaxed_in": "r²SCAN", "starting_structure": "a calculated one from the Alexandria database"}, "ground_state": {"method": "r²SCAN", "program": "dft", "energy_above_hull_meV_per_atom": 35, "magnetic_order": "none"}, "notes_on_the_results": {"notes": ["The parameters are for atoms at rest. Velocities are for the γ ray of 77.3 keV. The splitting has the sign of eQVzz, for the ground level's tabulated quadrupole moment Q of +547 mb (Stone, IAEA, INDC(NDS)-0833, 2021).", "At Au the isomer shift comes out as −0.67 mm/s.", "By Löwdin's projections in the DFT code, Au's d orbitals hold 9.73 electrons, and dxy + dx²−y² − (dxz + dyz)/2 − dz² is 0.00, with z along the axis of Vzz. These counts move charge from anions to cations, so they compare only between sites with like neighbours, and to about 0.03 electron. A positive imbalance makes Vzz more positive, but uneven p orbitals, which aren't counted, often outweigh it.", "The isomer shift is against a source in Pt, from the density at the nucleus by a straight line that is fitted to the measured shifts of 12 sites. It misses those by nearly a fifth of their range, so the shift isn't given as a value."]}, "run_times": {"this_property": ["r²SCAN single point with electric field gradients (19 atoms, 9×9×9 k-mesh): 1.7 min on 4 vCPUs (Intel Xeon).", "r²SCAN single point with electric field gradients on a coarser k-mesh as a check (19 atoms, 7×7×7 k-mesh): 64 s on 4 vCPUs (Intel Xeon).", "r²SCAN single point (19 atoms, 7×7×7 k-mesh): 27 s on 16 vCPUs (Intel Xeon).", "Together these used 18 vCPU-minutes."]}}